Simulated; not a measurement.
{"formula": "POF", "space_group": "Pna2_1", "property": "relaxed structure and formation energy", "method": {"name": "r²SCAN+rVV10", "program": "dft", "known_error": "On crystals of molecules or chains in our tests, it missed measured formation enthalpies by 0.07 eV per atom and volumes by 3% on average; but in 131 F-rich crystals, r²SCAN+rVV10, mostly without a U, made every volume smaller than the measured one, by 6% on average. Its competing phases and elements may have used any of our builds. Put on one zero, their energies agreed within 0.13 meV per atom in nine of ten, but about one magnetic run in fifty ended in another state."}, "notes": ["A learned potential took the relaxation's first steps, and DFT finished it. No distortion of lower symmetry was looked for, except any that an order of spins or orbitals brings, so the crystal may be unstable against one.", "The hull is built from a list of measured and predicted phases of these elements, in the same method. Most of those were relaxed by a learned potential and then loosely by DFT, which in a few left the potential's cell as it was.", "The formation energy is relative to black P (measured enthalpies usually start from red P or else from white P, which lies higher), O₂ molecules and F₂ molecules.", "The gap in r²SCAN+rVV10 is typically 20 to 30% too narrow, by our tests."], "caution": "Some of these results are doubtful; see the notes after them.", "values": {"formation_energy_eV_per_atom": -2.022, "energy_above_hull_meV_per_atom": 136, "cohesive_energy_eV_per_atom": 4.45, "band_gap_eV": 3.76, "gap_is_direct": true, "least_direct_gap_eV": 3.76, "density_g_per_cm3": 2.31, "volume_Å3_per_atom": 15.8, "magnetic_order": "none", "dimensions_of_bonding": 1, "is_polar": true, "nearest_neighbours_Å": {"P–F": 1.58, "P–O": 1.61}, "neighbours": {"P": "1 F at 1.58 Å and 2 O at 1.61 and 1.66 Å", "O": "2 P at 1.61 and 1.66 Å (130° apart)", "F": "1 P at 1.58 Å"}, "lowest_mixture_of_other_formulas": [{"formula": "POF3", "space_group": "P-3m1", "share_of_atoms": 0.556, "formation_energy_eV_per_atom": -2.673, "structure_is_from": "Alexandria"}, {"formula": "P2O5", "space_group": "Pnma", "share_of_atoms": 0.311, "formation_energy_eV_per_atom": -2.163, "structure_is_from": "the Materials Project"}, {"formula": "P", "share_of_atoms": 0.133}], "energy_above_that_mixture_meV_per_atom": 136}, "structure": {"cell": {"a": 4.985, "b": 8.974, "c": 4.238}, "sites": [["P", "4a", 0.2049, 0.0238, 0], ["O", "4a", 0.0604, 0.9326, 0.2807], ["F", "4a", 0.222, 0.1824, 0.1634]], "relaxed_in": "r²SCAN+rVV10", "before_relaxation": {"source": "a calculated one from the Alexandria database", "space_group": "Pna2_1", "cell": {"a": 6.57, "b": 8.227, "c": 4.408}, "sites": [["P", "4a", 0.1398, 0.0601, 0], ["O", "4a", 0.0734, 0.9498, 0.2901], ["F", "4a", 0.0877, 0.2382, 0.135]]}}, "notes_on_the_results": {"notes": ["The crystal's relaxation moved far from the starting structure.", "Through its 2 O and 1 F, P shares corners with 2 P (P–O–P 130°).", "The strongest bonds, judged by their lengths, form chains, and the shortest contact between those is F–F at 2.77 Å.", "Another structure of this formula, one built by analogy with a form of SbOF, in space group Pnma, lies 190 meV per atom above the crystal.", "No moments survive from a start with parallel spins.", "The band gap is direct, at Γ."]}, "run_times": {"relaxation_and_ground_state": ["The learned potential PET-MAD, first guess at the structure, which DFT may not use (12 atoms): 14 s on 4 vCPUs (Intel Xeon).", "r²SCAN+rVV10 single point (12 atoms, 54 k-points, spin-polarised): 16 s on 4 vCPUs (Intel Xeon).", "r²SCAN+rVV10 relaxation, 2 runs (12 atoms): 8 s (210 k-points, 2 steps) and 15 s (54 k-points, 16 steps) on 16 vCPUs (AMD EPYC).", "r²SCAN+rVV10 relaxation (12 atoms, 48 k-points, 2 steps): 9 s on 4 vCPUs (Intel Xeon).", "r²SCAN+rVV10 single point with band energies (12 atoms, 48 k-points, bands at 86 k-points): 7 s on 16 vCPUs (AMD EPYC).", "r²SCAN+rVV10 single point with band energies (12 atoms, 48 k-points, bands at 4 k-points): 6 s on 4 vCPUs (Intel Xeon).", "Together these used 11 vCPU-minutes."]}}